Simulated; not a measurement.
{"formula": "Ca(NH2)2", "space_group": "P2_1/c", "property": "Bader charges", "method": {"name": "r²SCAN, with Bader's analysis of the density", "program": "our DFT code", "known_error": "In our tests on over 100 crystals, our DFT code's and VASP's mean charges of an element differed by 0.01 e in the median, and by about 0.3 e at most, in perchlorates, where our DFT code's match a calculation with all the electrons."}, "notes": ["A Bader charge is not an oxidation state: in a salt it's usually smaller, and in an alloy it also counts how the atoms share the space.", "Our own script averages the atoms' charges, and gives any maximum of the density on a bond between two like atoms of a non-metal or metalloid to those atoms.", "The remaining notes are on the crystal's structure and ground state.", "The gap in r²SCAN is typically 20 to 30% too narrow, by our tests."], "structure": {"cell": {"a": 6.344, "b": 7.196, "c": 6.263, "beta": 110.01}, "sites": [["Ca", "4e", 0.2501, 0.122, 0.0024], ["N", "4e", 0.0045, 0.643, 0.2778], ["N", "4e", 0.4729, 0.1144, 0.7512], ["H", "4e", 0.0396, 0.5922, 0.1415], ["H", "4e", 0.1266, 0.7407, 0.3429], ["H", "4e", 0.3909, 0.6838, 0.7603], ["H", "4e", 0.4279, 0.0275, 0.6139]], "relaxed_in": "r²SCAN", "starting_structure": "a calculated one from the Materials Project"}, "values": {"mean_charges_e": {"Ca": 1.57, "N": -1.39, "H": 0.3}, "mean_basin_volumes_Å3": {"Ca": 12.6, "N": 18.1, "H": 4.6}}, "ground_state": {"method": "r²SCAN", "program": "our DFT code", "energy_above_hull_meV_per_atom": 0, "magnetic_order": "none"}, "run_times": {"this_property": ["Our DFT code, r²SCAN single point with Bader charges (28 atoms, 144 k-points): 8 s on 16 vCPUs (AMD EPYC)."]}}